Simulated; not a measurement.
{"formula": "AgSbF6", "space_group": "Ia-3", "property": "point defect", "of": {"defect": "F vacancy"}, "method": {"name": "r²SCAN supercell at one k-point, searched from several starting structures in PBEsol, corrected for its size, and set against HSE06's band edges", "program": "VASP 6.6.1, with our DFT code for the band edges and the permittivity, and pydefect 0.10.1 for the correction", "known_error": "Seven anion vacancies' levels were 0.6 eV from measured ones on average; formation energies were 0.5 eV off for Schottky and Frenkel pairs, nearly all in halides, and a like calculation of neutral oxygen vacancies was 0.8 eV off."}, "notes": ["The remaining notes are on the crystal's structure and ground state.", "r²SCAN puts Cu's and Ag's filled d levels too high, so such a compound's gap is typically 1 to 2 eV too narrow, and can close.", "With spin–orbit coupling a gap in r²SCAN is usually too narrow, so it needn't be nearer the real one than the gap without."], "caution": "Some of these results are doubtful; see the notes after them.", "values": {"host_band_gap_eV": 3.73, "stable_charges": [1, 0, -1], "transition_levels": [{"charges": "+1/0", "above_valence_band_eV": 1.62, "below_conduction_band_eV": 2.11}, {"charges": "0/-1", "above_valence_band_eV": 2.13, "below_conduction_band_eV": 1.6}], "formation_energy_with_fermi_level_at_valence_band_top_eV": {"+1": -0.22, "0": 1.4, "-1": 3.53}, "formation_energy_with_fermi_level_in_mid_gap_eV": 1.4, "growth_for_these_energies": {"favours_the_defect": "most", "chemical_potentials_from_elements_at_0_K_eV": {"F": -2.64}, "in_equilibrium_with": ["elemental Ag", "solid Sb₂F₇ from the Materials Project"]}, "opposite_growth": {"chemical_potentials_from_elements_at_0_K_eV": {"F": -1.09}, "in_equilibrium_with": ["solid Ag₃Sb₄F₂₄ from the Materials Project", "solid AgF₂ from the Materials Project"], "adds_to_formation_energy_eV": 1.55}, "unpaired_electrons": {"+1": 0, "0": 1, "-1": 0}, "capture_of_a_carrier": {"charge_before": 1, "captures": "electron", "zero_phonon_line_eV": 2.11, "relaxation_energy_eV": 1.55, "mean_phonon_energy_meV": 38, "huang_rhys_factor": null, "classical_barrier_to_nonradiative_capture_eV": 0.05, "emission_peak_if_radiative_eV": null, "emission_width_at_300_K_eV": null}}, "structure": {"cell": {"a": 9.72}, "sites": [["Ag", "8a", 0, 0, 0], ["Sb", "8b", 0.25, 0.25, 0.25], ["F", "48e", 0.1039, 0.1361, 0.3118]], "relaxed_in": "r²SCAN", "starting_structure": "a measured one from the Crystallography Open Database"}, "ground_state": {"method": "r²SCAN", "program": "our DFT code", "energy_above_hull_meV_per_atom": 0, "magnetic_order": "none"}, "notes_on_the_results": {"notes": ["Charges from +1 to −1 were calculated, in a supercell of 64 atoms whose images lie 9.7 Å apart. There, at one mean-value k-point, away from Γ, VASP relaxed five defect structures with PBEsol, and then, with r²SCAN, the best at each charge that the defect held. A relaxation stops, often at its first step in the second functional, once it is predicted to gain under 4 meV more in the first or 8 meV in the second, and that gain is counted. One that runs out of steps may have up to 50 meV left. The size correction (after Kumagai and Oba) uses a static permittivity taken as 10.2. In our DFT code's perturbation theory with r²SCAN a polar vibration is too near zero in frequency to fix the permittivity, and that vibration is taken as real and very soft.", "Aligned by the mean electrostatic potential, HSE06's valence-band top lies 1.08 eV below r²SCAN's, and its conduction-band bottom 0.55 eV above r²SCAN's, whose gap is 2.10 eV with the supercell's settings. These values leave out spin–orbit coupling, which narrows the ground state's gap by 0.15 eV. Unless it is said below, a deep level stays put while those edges move, so its depth changes by that edge's shift.", "At a charge of +1, its nearest Sb (at first 1.90 Å away) moves about 0.35 Å outwards. At a charge of 0, with one unpaired electron and 45% of the atoms' spin on one Sb and one F, its nearest Sb (at first 1.90 Å away) moves about 0.1 Å outwards. At a charge of −1, its nearest Sb (at first 1.90 Å away) moves about 0.2 Å inwards.", "At a charge of +1 the defect can capture an electron from the conduction-band bottom, which frees 2.11 eV. The atoms then move, by 11.0 amu^½ Å in mass-weighted distance, and give 1.55 eV to phonons, so the emission peaks at 0.56 eV. Of that relaxation, 0.54 eV is the correction for the cell's size, mostly for the ions' polarisation beyond it. The motion and its forces are only those within the cell. By the forces that set off that motion, the phonons' mean energy is 38 meV, and so the Huang–Rhys factor is 41. That makes the band 0.57 eV wide at half its height in the cold, and 0.72 eV at 300 K. The two states' parabolas cross 0.05 eV up, which is the classical barrier to capture without light. Any error in HSE06's gap passes into these energies. Stiff modes rule the phonons' mean energy, and far softer ones the atoms' motion, so that Huang–Rhys factor can't be trusted. By these energies so much of what the capture frees goes to phonons that it would hardly give light, so its peak and width are only for information. The electron is taken from its band's edge, though by this method it first traps itself in this crystal, by 0.32 eV, which would lower the zero-phonon line by as much. In our tests in GaN, this method's emission peaks were 0.15 to 0.9 eV too low.", "F₂ is taken as no richer than at 1000 K and 1 bar, and all else is at 0 K. With the Fermi level less than 0.22 eV above the valence-band top, or less than 0.20 eV below the conduction-band bottom, its energy is below zero, so it would form until it had pushed the Fermi level back.", "HSE06 often makes so wide a gap too narrow, by a few tenths of an eV or, in the widest, by over 2 eV, so levels may lie further from one edge or both than is given, and one just inside the true gap may be missed. The edges' error also passes into the formation energies of charged states, and of those with a shallow or localised carrier.", "The remaining notes are on the crystal's structure and ground state.", "Learned potentials relaxed some other structures of this formula and put them higher, and DFT didn't calculate them, so one may still be lower.", "The ground state's band edges weren't searched for again with spin–orbit coupling, so its gap with that may be too wide."]}, "run_times": {"this_property": ["Our DFT code, r²SCAN single point (32 atoms, 5×5×5 k-mesh): 13 s on 16 vCPUs (Intel Xeon).", "Our DFT code, HSE06 single point (32 atoms, 3×3×3 k-mesh): 46 s on 16 vCPUs (Intel Xeon).", "Our DFT code, r²SCAN single point with band energies (32 atoms, 4×4×4 k-mesh, bands at 4 k-points): 21 s on 4 vCPUs (Intel Xeon).", "Our DFT code, r²SCAN DFPT Γ-point phonons, permittivity and Born charges with their ground state (32 atoms, 32 k-points, further k-points of its own for the field's response): 2.2 min on 16 vCPUs (AMD EPYC).", "pydefect, finite-size charge corrections, 5 runs: 2 to 3 s each on 4 vCPUs (AMD EPYC), summing to 12 s.", "Its runs, timed or not, include those on the perfect crystal, and any on an element, but not those behind its hull of competing phases."]}}